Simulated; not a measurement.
{"material": "ZrO2 with Al on 6.25% of the cation sites, Si on 3.12% of the cation sites and compensating vacancies on 1.56% of the O sites, stress-free", "wanted": "its permittivity, stiffness and piezoelectric constants", "series": ["Fluorite oxides with 2 Al on cation sites, 1 Si on cation sites and 1 anion vacancy, in a cell of 32 formula units, stress-free: the host changes", "ZrO2 with 2 X on cation sites, 1 Si on cation sites and 1 anion vacancy, in a cell of 32 formula units, stress-free: the element X changes", "ZrO2 with 2 Al on cation sites, 1 X on cation sites and 1 anion vacancy, in a cell of 32 formula units, stress-free: the element X changes", "ZrO2 with 2n Al on cation sites, n Si on cation sites and n anion vacancies, in a cell of 32 formula units, stress-free: the number n changes"], "method": "Plane-wave PAW DFT in our DFT code, at 0 K, in a neutral periodic cell of 32 formula units, Zr29Al2SiO63, with a smooth cutoff centred at 570 eV (510 in HSE06). Structures were searched with the learned potential PET-MAD, and relaxed on the forces of r²SCAN+rVV10. The cations are in one fixed quasi-random arrangement. Vacancies and guest anions are on the lowest sites that a search of each stress-free phase found. The search for the tetragonal phase leans against forms in which Hf and Zr lose their eighth bond, so such a form can lie lower. The cell's edges are relaxed and its angles held, but for the monoclinic one. Values in r²SCAN, PBEsol, LDA and HSE06 are each relaxed again in that functional, on its own lattice. Gaps are between the last filled and the first empty level on four k-points that include Γ, after a search for lower electronic states. Optical permittivities and Born charges are by perturbation theory, on k-points that our DFT code refines. The ions' harmonic response, the stiffness and the Berry phases are by finite differences on the k-point (¼, ¼, ¼), and in HSE06 on those four points.", "definitions": "Permittivities are relative and at fixed strain, stiffnesses are at fixed field, and piezoelectric constants are the proper ones. All are those of one domain, with no part from moving walls, hopping defects or a change of phase. Axes 1, 2 and 3 are x, y and z, which lie along or near each cell's a, b and c. In the polar phase a is the long axis, and c points along the polarisation as counted from the fluorite structure. The tetragonal phase has a cell like the fluorite's, and its fourfold axis is that of its largest shift, which is usually a. d33f is along c, with the plane across it clamped. A mean is a third of the trace. The effective polar frequency is that at which one vibration with all the Born charges' strength would give the ions' part of the permittivity. The shifts are means along axis 3, for a field or a strain along it, and linearity is tested only there. Coordinations are Hoppe's effective ones.", "known_errors": ["Mean errors of r²SCAN+rVV10 against measurements at room temperature, with marks that were set beforehand: monoclinic and polar fluorites' static permittivity, 17% on 4 values (mark 25%); bulk yttria-stabilised zirconia's static permittivity, 21% on 4 values (mark 20%) and 44% on 1 change with doping, which misses; doped tetragonal and cubic films' static permittivity, 41% on 6 values (mark 25%), which misses; yttria-stabilised zirconia's optical permittivity, 9% on 1 value (mark 10%).", "For HfO2 and its alloys alone, the sizes were off by these amounts: static permittivity −31 to +145% (8 values).", "For ZrO2 and its alloys alone, the sizes were off by these amounts: static permittivity −11 to +27% (6 values); optical permittivity +9% (1 value).", "Laboratories differ by up to about half on these permittivities. Stiffnesses, piezoelectric constants, strained films and uncompensated vacancies weren't checked against measurements.", "Against denser k-meshes, in one or two doped cells, the semilocal permittivities, stiffnesses and e33 moved by 0.2% at most, and the shears' e by under 2%, but the one k-point splits tetragonal HfO2's two equal principal values by up to 6%.", "In 16 polar cells VASP, along our DFT code's patterns of shifts, differed on average by 2.9% in the ions' part of ε33, 3.7% in e33 and 0.6% in C33.", "In 3 doped hafnias, the standard deviation between two or three quasi-random arrangements was 0 to 2% in the monoclinic phase's mean static permittivity, 1 to 5% in the polar one's, 18 to 39% in the tetragonal one's and 7 to 43% in e33.", "In 5 doped zirconias, the standard deviation between two or three quasi-random arrangements was 0 to 1% in the monoclinic phase's mean static permittivity, 1 to 10% in the polar one's, 2 to 7% in the tetragonal one's and 3 to 32% in e33."], "doubts": ["Some of these results are doubtful; see the notes after them."], "phases": {"polar orthorhombic (Pca2₁)": {"mean_static_permittivity": {"r²SCAN+rVV10": 30.6, "r²SCAN": 30.8, "PBEsol": 31.9, "LDA": 31.5, "HSE06": 29.3}, "static_permittivity_11_22_33": {"r²SCAN+rVV10": [20.3, 29.5, 41.9], "r²SCAN": [20.6, 31.1, 40.8], "PBEsol": [21.6, 30.8, 43.3], "LDA": [20.6, 28.6, 45.4], "HSE06": [20.2, 29.8, 38.0]}, "mean_optical_permittivity": {"r²SCAN+rVV10": 4.89, "r²SCAN": 4.87, "PBEsol": 5.33, "LDA": 5.32, "HSE06": 4.54}, "e33_C_per_m2": {"r²SCAN+rVV10": -1.4, "r²SCAN": -1.21, "PBEsol": -1.4, "LDA": -1.68, "HSE06": -1.24}, "e31_C_per_m2": {"r²SCAN+rVV10": -1.01, "r²SCAN": -1.11, "PBEsol": -1.07, "LDA": -0.72, "HSE06": -1.34}, "e32_C_per_m2": {"r²SCAN+rVV10": -1.76, "r²SCAN": -1.56, "PBEsol": -1.68, "LDA": -1.94, "HSE06": -1.47}, "e15_C_per_m2": {"r²SCAN+rVV10": -0.21, "r²SCAN": -0.25, "PBEsol": -0.29, "LDA": -0.25, "HSE06": -0.31}, "e24_C_per_m2": {"r²SCAN+rVV10": 0.96, "r²SCAN": 0.95, "PBEsol": 0.97, "LDA": 1.0, "HSE06": 0.8}, "d33_pm_per_V": {"r²SCAN+rVV10": -2.0, "r²SCAN": -1.4, "PBEsol": -2.6, "LDA": -3.8, "HSE06": -1.4}, "d31_pm_per_V": {"r²SCAN+rVV10": -0.2, "r²SCAN": -1.1, "PBEsol": -0.5, "LDA": 1.6, "HSE06": -2.6}, "d32_pm_per_V": {"r²SCAN+rVV10": -4.2, "r²SCAN": -3.3, "PBEsol": -4.1, "LDA": -6.0, "HSE06": -2.5}, "d15_pm_per_V": {"r²SCAN+rVV10": -4.7, "r²SCAN": -6.4, "PBEsol": -9.3, "LDA": -7.4, "HSE06": -9.7}, "d24_pm_per_V": {"r²SCAN+rVV10": 14.2, "r²SCAN": 14.0, "PBEsol": 15.4, "LDA": 15.9, "HSE06": 11.2}, "d33f_pm_per_V": {"r²SCAN+rVV10": -3.66, "r²SCAN": -2.96, "PBEsol": -4.38, "LDA": -5.47, "HSE06": -2.92}, "C11_C22_C33_GPa": {"r²SCAN+rVV10": [300, 386, 398], "r²SCAN": [276, 381, 392], "PBEsol": [292, 371, 383], "LDA": [332, 391, 405], "HSE06": [264, 390, 397]}, "C23_C13_C12_GPa": {"r²SCAN+rVV10": [140, 100, 124], "r²SCAN": [138, 89, 114], "PBEsol": [136, 100, 121], "LDA": [144, 119, 138], "HSE06": [138, 80, 109]}, "C44_C55_C66_GPa": {"r²SCAN+rVV10": [71, 41, 73], "r²SCAN": [70, 37, 66], "PBEsol": [65, 32, 71], "LDA": [68, 38, 79], "HSE06": [74, 32, 67]}, "Hill_bulk_and_shear_moduli_GPa": {"r²SCAN+rVV10": [199, 77], "r²SCAN": [188, 73], "PBEsol": [193, 70], "LDA": [212, 76], "HSE06": [182, 72]}, "gap_eV": {"r²SCAN+rVV10": 4.05, "r²SCAN": 4.08, "PBEsol": 3.61, "LDA": 3.61, "HSE06": 5.24}, "lattice_constants_A": {"r²SCAN+rVV10": [5.26, 5.015, 5.058], "r²SCAN": [5.282, 5.024, 5.07], "PBEsol": [5.243, 5.007, 5.048], "LDA": [5.188, 4.973, 5.011], "HSE06": [5.269, 5.008, 5.056]}, "what_explains_them_in_r²SCAN+rVV10": {"volume_per_cation_site_A3": 33.36, "density_g_per_cm3": 5.811, "by_element": {"Al": {"coordination": 4.9, "bond_A": 1.887, "bader_charge_e": 2.59, "mean_born_charge_e": 3.34, "shift_against_O_pm_per_MV_per_cm": 1.39, "shift_against_O_pm_per_percent_of_strain": -1.24}, "Zr": {"coordination": 6.4, "bond_A": 2.132, "bader_charge_e": 2.69, "mean_born_charge_e": 5.31, "shift_against_O_pm_per_MV_per_cm": 1.71, "shift_against_O_pm_per_percent_of_strain": -0.98}, "Si": {"coordination": 5.7, "bond_A": 1.805, "bader_charge_e": 3.32, "mean_born_charge_e": 4.44, "shift_against_O_pm_per_MV_per_cm": 1.06, "shift_against_O_pm_per_percent_of_strain": -0.27}, "O": {"coordination": 3.1, "bond_A": 2.093, "bader_charge_e": -1.37, "mean_born_charge_e": -2.62}}, "largest_shear_stress_that_the_held_shape_leaves_GPa": 0.9, "anions'_mean_polar_shift_A": 0.181, "vacancies'_and_guest_anions'_sites": [{"what": "anion vacancy", "bonded_sites": ["Al", "Zr", "Zr"], "nearest_dopant_A": 2.1}], "effective_polar_frequency_per_cm": 268, "ions'_part_of_the_permittivity_33": {"linear": 37.0, "between fields of ±1 MV/cm": 38.3}, "with_the_ions_clamped": {"e33_C_per_m2": 0.47, "C33_GPa": 447}, "ions'_part_of_e33_C_per_m2": {"linear": -1.88, "between strains of ±0.5%": -1.88}}}, "tetragonal (P4₂/nmc)": {"mean_static_permittivity": {"r²SCAN+rVV10": 34.2, "r²SCAN": 37.0, "PBEsol": 36.8, "LDA": 33.8, "HSE06": 36.7}, "static_permittivity's_principal_values": {"r²SCAN+rVV10": [21.1, 34.4, 47.2], "r²SCAN": [21.0, 37.0, 53.0], "PBEsol": [23.1, 38.9, 48.4], "LDA": [25.5, 34.3, 41.7], "HSE06": [20.7, 36.9, 52.4]}, "mean_optical_permittivity": {"r²SCAN+rVV10": 4.9, "r²SCAN": 4.87, "PBEsol": 5.35, "LDA": 5.35, "HSE06": 4.55}, "gap_eV": {"r²SCAN+rVV10": 4.39, "r²SCAN": 4.4, "PBEsol": 3.88, "LDA": 3.91, "HSE06": 5.59}, "lattice_constants_A": {"r²SCAN+rVV10": [5.175, 5.067, 5.07], "r²SCAN": [5.205, 5.08, 5.076], "PBEsol": [5.15, 5.057, 5.063], "LDA": [5.075, 5.017, 5.041], "HSE06": [5.187, 5.064, 5.06]}, "share_of_Hf_and_Zr_with_eight_bonds_of_those_that_vacancies_allow": {"r²SCAN+rVV10": 0.79, "r²SCAN": 0.63, "PBEsol": 0.83, "LDA": 0.87, "HSE06": 0.59}, "no_value": {"r²SCAN+rVV10": "It's unstable against some strain, so nothing that rests on its stiffness is given."}, "what_explains_them_in_r²SCAN+rVV10": {"volume_per_cation_site_A3": 33.24, "density_g_per_cm3": 5.832, "by_element": {"Al": {"coordination": 4.4, "bond_A": 1.834, "bader_charge_e": 2.58, "mean_born_charge_e": 3.12, "shift_against_O_pm_per_MV_per_cm": 0.96}, "Zr": {"coordination": 6.5, "bond_A": 2.143, "bader_charge_e": 2.7, "mean_born_charge_e": 5.36, "shift_against_O_pm_per_MV_per_cm": 1.48}, "Si": {"coordination": 4.0, "bond_A": 1.663, "bader_charge_e": 3.31, "mean_born_charge_e": 3.89, "shift_against_O_pm_per_MV_per_cm": 0.6}, "O": {"coordination": 3.0, "bond_A": 2.084, "bader_charge_e": -1.38, "mean_born_charge_e": -2.63}}, "largest_shear_stress_that_the_held_shape_leaves_GPa": 1.5, "anions'_mean_tetragonal_shift_along_a_b_c_A": [0.28, 0.02, 0.12], "vacancies'_and_guest_anions'_sites": [{"what": "anion vacancy", "bonded_sites": ["Al", "Si", "Zr", "Zr"], "nearest_dopant_A": 2.1}], "effective_polar_frequency_per_cm": 250, "ions'_part_of_the_permittivity_33": {"linear": 34.8, "between fields of ±1 MV/cm": 34.9}}}, "monoclinic (P2₁/c)": {"mean_static_permittivity": {"r²SCAN+rVV10": 19.0, "r²SCAN": 19.2, "PBEsol": 19.6, "LDA": 18.7, "HSE06": 18.5}, "static_permittivity's_principal_values": {"r²SCAN+rVV10": [16.4, 18.8, 21.6], "r²SCAN": [16.6, 19.1, 21.8], "PBEsol": [17.2, 19.5, 22.1], "LDA": [16.5, 18.6, 21.0], "HSE06": [16.3, 18.4, 20.8]}, "mean_optical_permittivity": {"r²SCAN+rVV10": 4.69, "r²SCAN": 4.66, "PBEsol": 5.09, "LDA": 5.09, "HSE06": 4.35}, "Hill_bulk_and_shear_moduli_GPa": {"r²SCAN+rVV10": [176, 81]}, "gap_eV": {"r²SCAN+rVV10": 4.2, "r²SCAN": 4.3, "PBEsol": 3.71, "LDA": 3.61, "HSE06": 5.47}, "lattice_constants_A": {"r²SCAN+rVV10": [5.351, 5.126, 5.121], "r²SCAN": [5.368, 5.143, 5.135], "PBEsol": [5.332, 5.119, 5.128], "LDA": [5.283, 5.076, 5.091], "HSE06": [5.35, 5.135, 5.123]}, "what_explains_them_in_r²SCAN+rVV10": {"angles_deg": [90.0, 90.0, 98.8], "volume_per_cation_site_A3": 34.7, "density_g_per_cm3": 5.586, "by_element": {"Al": {"coordination": 5.2, "bond_A": 1.929, "bader_charge_e": 2.6, "mean_born_charge_e": 3.41, "shift_against_O_pm_per_MV_per_cm": 0.55}, "Zr": {"coordination": 6.3, "bond_A": 2.124, "bader_charge_e": 2.68, "mean_born_charge_e": 5.22, "shift_against_O_pm_per_MV_per_cm": 0.57}, "Si": {"coordination": 4.0, "bond_A": 1.658, "bader_charge_e": 3.31, "mean_born_charge_e": 3.97, "shift_against_O_pm_per_MV_per_cm": 0.26}, "O": {"coordination": 3.1, "bond_A": 2.082, "bader_charge_e": -1.37, "mean_born_charge_e": -2.57}}, "largest_shear_stress_that_the_held_shape_leaves_GPa": 1.1, "vacancies'_and_guest_anions'_sites": [{"what": "anion vacancy", "bonded_sites": ["Si", "Zr", "Zr"], "nearest_dopant_A": 2.1}], "effective_polar_frequency_per_cm": 350, "ions'_part_of_the_permittivity_33": {"linear": 14.1, "between fields of ±1 MV/cm": 14.1}}}}, "changes": {"from": "ZrO2, stress-free", "the polar phase's mean static permittivity": {"r²SCAN+rVV10": 5.6, "r²SCAN": 5.0, "PBEsol": 5.5, "LDA": 7.0, "HSE06": 4.5, "methods_agree_on_the_sign": "yes"}, "the polar phase's e33, in C/m²": {"r²SCAN+rVV10": 0.26, "r²SCAN": 0.27, "PBEsol": 0.16, "LDA": 0.1, "HSE06": 0.17, "methods_agree_on_the_sign": "yes"}, "the polar phase's d33 with its plane clamped, in pm/V": {"r²SCAN+rVV10": 0.77, "r²SCAN": 0.94, "PBEsol": -0.09, "LDA": -0.71, "HSE06": 0.64, "methods_agree_on_the_sign": "no"}, "the tetragonal phase's mean static permittivity": {"r²SCAN+rVV10": -14.5, "r²SCAN": -19.8, "PBEsol": -14.7, "LDA": -6.4, "HSE06": -15.6, "methods_agree_on_the_sign": "yes"}, "the monoclinic phase's mean static permittivity": {"r²SCAN+rVV10": -0.8, "r²SCAN": -0.9, "PBEsol": -1.0, "LDA": -0.8, "HSE06": -0.7, "methods_agree_on_the_sign": "yes"}}, "r²SCAN+rVV10_structure_of_the_polar_phase": {"cell_A": [[10.52, 0.0, 0.0], [0.0, 10.029, 0.0], [0.0, 0.0, 10.117]], "fractional_positions": {"Al": "0.0029 0.0012 0.9987; 0.4669 0.5053 0.4859", "Zr": "0.9842 0.9930 0.4990; 0.0122 0.7623 0.7565; 0.0094 0.7706 0.2401; 0.9786 0.4884 0.9970; 0.9940 0.4975 0.5011; 0.0033 0.2387 0.7501; 0.0176 0.2538 0.2538; 0.7601 0.9837 0.7588; 0.7511 0.9953 0.2535; 0.7302 0.7327 0.9809; 0.7359 0.7472 0.4980; 0.7655 0.4916 0.2618; 0.7285 0.2628 0.9960; 0.7412 0.2723 0.5245; 0.5024 0.9948 0.9923; 0.4901 0.9957 0.5039; 0.5105 0.7344 0.7314; 0.5154 0.7550 0.2462; 0.4741 0.4860 0.0079; 0.5080 0.2628 0.7483; 0.5234 0.2668 0.2726; 0.2659 0.9910 0.7561; 0.2720 0.9968 0.2448; 0.2374 0.7582 0.9997; 0.2338 0.7627 0.4977; 0.2621 0.4955 0.7441; 0.2610 0.4932 0.2543; 0.2290 0.2533 0.0018; 0.2438 0.2588 0.5014", "Si": "0.7893 0.4984 0.7397", "O": "0.8566 0.8472 0.8702; 0.8870 0.8613 0.6216; 0.8571 0.8590 0.3695; 0.9054 0.9193 0.1222; 0.9223 0.5896 0.8161; 0.8151 0.5890 0.5907; 0.9279 0.6024 0.3337; 0.8208 0.5927 0.0876; 0.8299 0.3846 0.8704; 0.9001 0.3779 0.6392; 0.8662 0.3605 0.3842; 0.8820 0.3380 0.1210; 0.9111 0.1077 0.8842; 0.8407 0.1177 0.6227; 0.9191 0.1005 0.3333; 0.6056 0.8625 0.8647; 0.6409 0.8851 0.6190; 0.6114 0.8956 0.3682; 0.6552 0.8755 0.1152; 0.6853 0.6139 0.8135; 0.5650 0.6427 0.5595; 0.6812 0.6577 0.3216; 0.5664 0.6475 0.0719; 0.5835 0.3551 0.9075; 0.6716 0.3886 0.6759; 0.6080 0.4026 0.4087; 0.6351 0.3898 0.1428; 0.6619 0.1213 0.8630; 0.5846 0.1527 0.5948; 0.6805 0.1595 0.3562; 0.6146 0.1283 0.1167; 0.3596 0.8573 0.8739; 0.3884 0.8601 0.6228; 0.3637 0.8617 0.3724; 0.4021 0.8632 0.1201; 0.4256 0.5902 0.8325; 0.3238 0.6002 0.5728; 0.4295 0.5939 0.3257; 0.3119 0.5919 0.0800; 0.3445 0.3580 0.8715; 0.4065 0.3775 0.6202; 0.3661 0.3676 0.3812; 0.3836 0.3499 0.1318; 0.4262 0.0967 0.8317; 0.3311 0.1035 0.5889; 0.4298 0.1033 0.3387; 0.3358 0.0968 0.0745; 0.1030 0.9007 0.8878; 0.1367 0.8947 0.6294; 0.1091 0.8968 0.3761; 0.1542 0.8798 0.1339; 0.1756 0.6581 0.8256; 0.0708 0.6597 0.5807; 0.1740 0.6589 0.3257; 0.0574 0.6610 0.0669; 0.0928 0.3808 0.8726; 0.1453 0.3888 0.6222; 0.1153 0.3928 0.3744; 0.1305 0.3915 0.1232; 0.1704 0.1505 0.8284; 0.0750 0.1542 0.5766; 0.1829 0.1572 0.3296; 0.0759 0.1378 0.0874"}}, "notes_on_the_results": {"doubts": ["In every method the polar cell lies 28 to 33% of the way from the pure phase to the tetragonal phase, so its piezoelectric constants can be far from an undistorted one's.", "In r²SCAN+rVV10, r²SCAN and HSE06 the tetragonal cell has distorted with the cell's own period, and only 59 to 79% of the Hf and Zr that could have eight bonds keep them. That can halve its permittivity.", "In r²SCAN+rVV10 the tetragonal cell would deform if it were wholly free, so its permittivity is only that of a held cell. The other methods weren't tested for that.", "In r²SCAN+rVV10 the monoclinic cell lies 28% of the way from the pure phase to the tetragonal phase, so its permittivity can be far from an undistorted one's."]}, "run_times": ["one phase's search with PET-MAD, and its r²SCAN+rVV10 relaxations in our DFT code, 6 runs (95 atoms): 786 to 3,090 s each on 8 vCPUs (AMD EPYC 9755).", "r²SCAN+rVV10 relaxations and responses to fields and strains, for 3 phases, in our DFT code (95 atoms): 4,700 s on 16 vCPUs (Intel Xeon).", "the phases relaxed again in r²SCAN, in our DFT code, with steps from PET-MAD (95 atoms): 140 s on 8 vCPUs (AMD EPYC).", "r²SCAN relaxations and responses to fields and strains, for 3 phases, in our DFT code (95 atoms): 1,075 s on 16 vCPUs (AMD EPYC).", "the phases relaxed again in PBEsol, in our DFT code, with steps from PET-MAD (95 atoms): 537 s on 8 vCPUs (Intel Xeon).", "PBEsol relaxations and responses to fields and strains, for 3 phases, in our DFT code (95 atoms): 3,034 s on 16 vCPUs (Intel Xeon).", "the phases relaxed again in LDA, in our DFT code, with steps from PET-MAD (95 atoms): 268 s on 8 vCPUs (Intel Xeon).", "LDA relaxations and responses to fields and strains, for 3 phases, in our DFT code (95 atoms): 1,348 s on 16 vCPUs (AMD EPYC 9755).", "HSE06 relaxations and responses to fields and strains, for 3 phases, in our DFT code (95 atoms): 30,267 s on 16 vCPUs (Intel Xeon)."]}